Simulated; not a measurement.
{"material": "HfO2 with Be on 3.12% of the cation sites and compensating vacancies on 1.56% of the O sites, as a (111) film at -2% biaxial strain", "wanted": "its permittivity, stiffness and piezoelectric constants", "series": ["HfO2 with 1 X on cation sites and 1 anion vacancy, in a cell of 32 formula units, as a (111) film at -2% strain: the element X changes", "Fluorite oxides with 1 Be on cation sites and 1 anion vacancy, in a cell of 32 formula units, as a (111) film at -2% strain: the host changes", "HfO2 with 1 Be on cation sites and 1 anion vacancy, in a cell of 32 formula units, as a (111) film: the strain changes"], "method": "Plane-wave PAW DFT in our DFT code, at 0 K, in a neutral periodic cell of 32 formula units, Hf31BeO63, with a smooth cutoff centred at 570 eV (510 in HSE06). Structures were searched with the learned potential PET-MAD, and relaxed on the forces of r²SCAN+rVV10. The cations are in one fixed quasi-random arrangement. Vacancies and guest anions are on the lowest sites that a search of each stress-free phase found. The search for the tetragonal phase leans against forms in which Hf and Zr lose their eighth bond, so such a form can lie lower. The film is a bulk cell with no surfaces, whose plane is held at this strain from the same composition's stress-free polar phase (positive is tensile). It can stretch and shear out of that plane. The other phases are clamped to that plane, each in the lowest of the orientations that fit it best. One that wasn't found may last in an orientation that fits less well. Values in r²SCAN, PBEsol and LDA are each relaxed again in that functional, on its own lattice. Gaps are between the last filled and the first empty level on four k-points that include Γ, after a search for lower electronic states, and HSE06's are on the r²SCAN+rVV10 structures. Optical permittivities and Born charges are by perturbation theory, on k-points that our DFT code refines. The ions' harmonic response, the stiffness and the Berry phases are by finite differences on the k-point (¼, ¼, ¼).", "definitions": "Permittivities are relative and at fixed strain, stiffnesses are at fixed field, and piezoelectric constants are the proper ones. All are those of one domain, with no part from moving walls, hopping defects or a change of phase. Axes 1, 2 and 3 are x, y and z, which lie along or near each cell's a, b and c. In the polar phase a is the long axis, and c points along the polarisation as counted from the fluorite structure. The tetragonal phase has a cell like the fluorite's, and its fourfold axis is that of its largest shift, which is usually a. d33f is along the normal of the film, with the plane across it clamped. A mean is a third of the trace. Stiffnesses are the slopes of the stress in the strained state, and C13 is that of σ3. The effective polar frequency is that at which one vibration with all the Born charges' strength would give the ions' part of the permittivity. The shifts are means along axis 3, for a field or a strain along it, and linearity is tested only there. Coordinations are Hoppe's effective ones.", "known_errors": ["Mean errors of r²SCAN+rVV10 against measurements at room temperature, with marks that were set beforehand: monoclinic and polar fluorites' static permittivity, 17% on 4 values (mark 25%); bulk yttria-stabilised zirconia's static permittivity, 21% on 4 values (mark 20%) and 44% on 1 change with doping, which misses; doped tetragonal and cubic films' static permittivity, 41% on 6 values (mark 25%), which misses; yttria-stabilised zirconia's optical permittivity, 9% on 1 value (mark 10%).", "For HfO2 and its alloys alone, the sizes were off by these amounts: static permittivity −31 to +145% (8 values).", "For ZrO2 and its alloys alone, the sizes were off by these amounts: static permittivity −11 to +27% (6 values); optical permittivity +9% (1 value).", "Laboratories differ by up to about half on these permittivities. Stiffnesses, piezoelectric constants, strained films and uncompensated vacancies weren't checked against measurements.", "Against denser k-meshes, in one or two doped cells, the semilocal permittivities, stiffnesses and e33 moved by 0.2% at most, and the shears' e by under 2%, but the one k-point splits tetragonal HfO2's two equal principal values by up to 6%.", "In 16 polar cells VASP, along our DFT code's patterns of shifts, differed on average by 2.9% in the ions' part of ε33, 3.7% in e33 and 0.6% in C33.", "In 3 doped hafnias, the standard deviation between two or three quasi-random arrangements was 0 to 2% in the monoclinic phase's mean static permittivity, 1 to 5% in the polar one's, 18 to 39% in the tetragonal one's and 7 to 43% in e33.", "In 5 doped zirconias, the standard deviation between two or three quasi-random arrangements was 0 to 1% in the monoclinic phase's mean static permittivity, 1 to 10% in the polar one's, 2 to 7% in the tetragonal one's and 3 to 32% in e33."], "doubts": ["Some of these results are doubtful; see the notes after them."], "phases": {"polar orthorhombic (Pca2₁)": {"mean_static_permittivity": {"r²SCAN+rVV10": 19.7, "r²SCAN": 20.2, "PBEsol": 20.9, "LDA": 20.0}, "static_permittivity_normal_to_the_film": {"r²SCAN+rVV10": 21.3, "r²SCAN": 22.0, "PBEsol": 22.7, "LDA": 21.5}, "static_permittivity_11_22_33": {"r²SCAN+rVV10": [17.6, 21.0, 20.5], "r²SCAN": [18.0, 21.7, 21.0], "PBEsol": [18.7, 22.7, 21.4], "LDA": [17.9, 21.6, 20.3]}, "mean_optical_permittivity": {"r²SCAN+rVV10": 4.68, "r²SCAN": 4.65, "PBEsol": 5.08, "LDA": 5.1}, "e33_C_per_m2": {"r²SCAN+rVV10": -1.93, "r²SCAN": -1.73, "PBEsol": -1.86, "LDA": -2.07}, "e31_C_per_m2": {"r²SCAN+rVV10": -1.16, "r²SCAN": -1.32, "PBEsol": -1.15, "LDA": -0.98}, "e32_C_per_m2": {"r²SCAN+rVV10": -1.45, "r²SCAN": -1.43, "PBEsol": -1.42, "LDA": -1.43}, "e15_C_per_m2": {"r²SCAN+rVV10": -0.09, "r²SCAN": -0.13, "PBEsol": -0.09, "LDA": -0.04}, "e24_C_per_m2": {"r²SCAN+rVV10": 0.59, "r²SCAN": 0.59, "PBEsol": 0.64, "LDA": 0.66}, "d33f_pm_per_V": {"r²SCAN+rVV10": -2.39, "r²SCAN": -2.58, "PBEsol": -2.42, "LDA": -2.15}, "C11_C22_C33_GPa": {"r²SCAN+rVV10": [426, 408, 376], "r²SCAN": [410, 408, 385], "PBEsol": [405, 388, 360], "LDA": [437, 405, 366]}, "C23_C13_C12_GPa": {"r²SCAN+rVV10": [137, 138, 180], "r²SCAN": [137, 131, 171], "PBEsol": [133, 135, 173], "LDA": [140, 149, 191]}, "C44_C55_C66_GPa": {"r²SCAN+rVV10": [97, 105, 140], "r²SCAN": [95, 99, 135], "PBEsol": [90, 97, 131], "LDA": [94, 106, 141]}, "gap_eV": {"r²SCAN+rVV10": 4.16, "r²SCAN": 4.26, "PBEsol": 3.73, "LDA": 3.65, "HSE06": 5.33}, "lattice_constants_A": {"r²SCAN+rVV10": [5.189, 4.993, 4.989], "r²SCAN": [5.204, 5.006, 5.007], "PBEsol": [5.188, 4.994, 4.989], "LDA": [5.142, 4.953, 4.944]}, "what_explains_them_in_r²SCAN+rVV10": {"angles_deg": [88.6, 88.7, 88.6], "volume_per_cation_site_A3": 32.29, "density_g_per_cm3": 10.526, "by_element": {"Be": {"coordination": 3.0, "bond_A": 1.565, "bader_charge_e": 1.76, "mean_born_charge_e": 2.01, "shift_against_O_pm_per_MV_per_cm": 0.12, "shift_against_O_pm_per_percent_of_strain": 0.04}, "Hf": {"coordination": 6.7, "bond_A": 2.112, "bader_charge_e": 2.72, "mean_born_charge_e": 5.19, "shift_against_O_pm_per_MV_per_cm": 0.64, "shift_against_O_pm_per_percent_of_strain": -1.3}, "O": {"coordination": 3.3, "bond_A": 2.087, "bader_charge_e": -1.37, "mean_born_charge_e": -2.58}}, "mean_stress_in_the_plane_GPa": -8.8, "anions'_mean_polar_shift_A": 0.285, "vacancies'_and_guest_anions'_sites": [{"what": "anion vacancy", "bonded_sites": ["Be", "Hf", "Hf", "Hf"], "nearest_dopant_A": 2.1}], "effective_polar_frequency_per_cm": 326, "ions'_part_of_the_permittivity_33": {"linear": 15.8, "between fields of ±1 MV/cm": 15.8}, "with_the_ions_clamped": {"e33_C_per_m2": 0.6, "C33_GPa": 471}, "ions'_part_of_e33_C_per_m2": {"linear": -2.52, "between strains of ±0.5%": -2.53}}}, "tetragonal (P4₂/nmc)": {"orientation": "It has its fourfold axis at about 55° to the film's normal.", "mean_static_permittivity": {"r²SCAN+rVV10": 27.4, "r²SCAN": 28.0, "PBEsol": 29.4, "LDA": 28.2}, "static_permittivity_normal_to_the_film": {"r²SCAN+rVV10": 29.3, "r²SCAN": 29.8, "PBEsol": 31.2, "LDA": 29.8}, "static_permittivity's_principal_values": {"r²SCAN+rVV10": [18.9, 31.5, 32.0], "r²SCAN": [19.0, 32.4, 32.7], "PBEsol": [20.2, 33.9, 34.2], "LDA": [19.9, 32.2, 32.5]}, "mean_optical_permittivity": {"r²SCAN+rVV10": 4.67, "r²SCAN": 4.65, "PBEsol": 5.06, "LDA": 5.09}, "gap_eV": {"r²SCAN+rVV10": 4.77, "r²SCAN": 4.78, "PBEsol": 4.2, "LDA": 4.18, "HSE06": 5.94}, "lattice_constants_A": {"r²SCAN+rVV10": [5.116, 5.064, 5.064], "r²SCAN": [5.137, 5.075, 5.076], "PBEsol": [5.112, 5.064, 5.064], "LDA": [5.056, 5.024, 5.023]}, "share_of_Hf_and_Zr_with_eight_bonds_of_those_that_vacancies_allow": {"r²SCAN+rVV10": 0.37, "r²SCAN": 0.37, "PBEsol": 0.37, "LDA": 0.37}, "what_explains_them_in_r²SCAN+rVV10": {"angles_deg": [87.1, 88.7, 88.7], "volume_per_cation_site_A3": 32.73, "density_g_per_cm3": 10.384, "by_element": {"Be": {"coordination": 4.0, "bond_A": 1.675, "bader_charge_e": 1.77, "mean_born_charge_e": 2.05, "shift_against_O_pm_per_MV_per_cm": 0.43}, "Hf": {"coordination": 6.6, "bond_A": 2.124, "bader_charge_e": 2.73, "mean_born_charge_e": 5.18, "shift_against_O_pm_per_MV_per_cm": 1.1}, "O": {"coordination": 3.2, "bond_A": 2.1, "bader_charge_e": -1.37, "mean_born_charge_e": -2.58}}, "mean_stress_in_the_plane_GPa": -2.5, "anions'_mean_tetragonal_shift_along_a_b_c_A": [0.28, 0.04, 0.04], "vacancies'_and_guest_anions'_sites": [{"what": "anion vacancy", "bonded_sites": ["Be", "Hf", "Hf", "Hf"], "nearest_dopant_A": 2.1}], "effective_polar_frequency_per_cm": 261, "ions'_part_of_the_permittivity_33": {"linear": 26.9, "between fields of ±1 MV/cm": 27.0}}}, "monoclinic (P2₁/c)": {"orientation": "It has its long axis (when stress-free) at about 55° to the film's normal, its twofold axis at about 55° to the film's normal and the normal within its acute angle.", "mean_static_permittivity": {"r²SCAN+rVV10": 20.2, "r²SCAN": 20.8, "PBEsol": 21.1, "LDA": 20.0}, "static_permittivity_normal_to_the_film": {"r²SCAN+rVV10": 20.3, "r²SCAN": 20.8, "PBEsol": 21.4, "LDA": 20.2}, "static_permittivity's_principal_values": {"r²SCAN+rVV10": [15.0, 19.9, 25.7], "r²SCAN": [15.3, 20.3, 26.6], "PBEsol": [15.9, 20.7, 26.7], "LDA": [15.3, 19.8, 24.8]}, "mean_optical_permittivity": {"r²SCAN+rVV10": 4.52, "r²SCAN": 4.49, "PBEsol": 4.89, "LDA": 4.92}, "gap_eV": {"r²SCAN+rVV10": 4.67, "r²SCAN": 4.69, "PBEsol": 4.18, "LDA": 4.16, "HSE06": 5.86}, "lattice_constants_A": {"r²SCAN+rVV10": [5.042, 5.122, 5.301], "r²SCAN": [5.055, 5.135, 5.32], "PBEsol": [5.044, 5.122, 5.302], "LDA": [5.0, 5.08, 5.249]}, "what_explains_them_in_r²SCAN+rVV10": {"angles_deg": [84.0, 86.9, 88.8], "volume_per_cation_site_A3": 33.98, "density_g_per_cm3": 10.003, "by_element": {"Be": {"coordination": 3.0, "bond_A": 1.575, "bader_charge_e": 1.76, "mean_born_charge_e": 1.99, "shift_against_O_pm_per_MV_per_cm": 0.27}, "Hf": {"coordination": 6.4, "bond_A": 2.11, "bader_charge_e": 2.72, "mean_born_charge_e": 5.14, "shift_against_O_pm_per_MV_per_cm": 0.45}, "O": {"coordination": 3.2, "bond_A": 2.087, "bader_charge_e": -1.37, "mean_born_charge_e": -2.56}}, "mean_stress_in_the_plane_GPa": -2.4, "vacancies'_and_guest_anions'_sites": [{"what": "anion vacancy", "bonded_sites": ["Be", "Hf", "Hf"], "nearest_dopant_A": 1.9}], "effective_polar_frequency_per_cm": 311, "ions'_part_of_the_permittivity_33": {"linear": 11.3, "between fields of ±1 MV/cm": 11.3}}}}, "changes": {"from": "HfO2 with Be on 3.12% of the cation sites and compensating vacancies on 1.56% of the O sites, as a (111) film at 0% biaxial strain", "the polar phase's static permittivity normal to the film": {"r²SCAN+rVV10": -0.2, "r²SCAN": -0.3, "PBEsol": -0.4, "LDA": -0.3, "methods_agree_on_the_sign": "too close to tell"}, "the polar phase's e33, in C/m²": {"r²SCAN+rVV10": -0.23, "r²SCAN": -0.11, "PBEsol": -0.18, "LDA": -0.27, "methods_agree_on_the_sign": "yes"}, "the polar phase's d33 with its plane clamped, in pm/V": {"r²SCAN+rVV10": -0.74, "r²SCAN": -0.75, "PBEsol": -0.86, "LDA": -0.87, "methods_agree_on_the_sign": "yes"}, "the tetragonal phase's static permittivity normal to the film, with its fourfold axis at about 55° to the film's normal": {"r²SCAN+rVV10": -11.9, "r²SCAN": 1.5, "PBEsol": -28.8, "LDA": -16.5, "methods_agree_on_the_sign": "no", "note": "In at least one method the other case's tetragonal cell is far from its pure phase."}, "the monoclinic phase's static permittivity normal to the film, with its long axis (when stress-free) at about 55° to the film's normal, its twofold axis at about 55° to the film's normal and the normal within its acute angle": {"r²SCAN+rVV10": 0.1, "r²SCAN": 0.5, "PBEsol": 0.9, "LDA": 0.0, "methods_agree_on_the_sign": "too close to tell", "note": "In at least one method the other case's monoclinic cell is far from its pure phase."}}, "r²SCAN+rVV10_structure_of_the_polar_phase": {"cell_A": [[10.377, 0.122, 0.112], [0.123, 9.985, 0.112], [0.123, 0.122, 9.977]], "fractional_positions": {"Be": "0.9575 0.0835 0.9882", "Hf": "0.9837 0.9906 0.5029; 0.0033 0.7429 0.7452; 0.0163 0.7602 0.2451; 0.9835 0.4855 0.0028; 0.9830 0.4899 0.4970; 0.0167 0.2563 0.7524; 0.0169 0.2526 0.2500; 0.7724 0.9850 0.7585; 0.7732 0.9824 0.2429; 0.7370 0.7577 0.0024; 0.7344 0.7585 0.5005; 0.7652 0.4840 0.7504; 0.7662 0.4877 0.2490; 0.7314 0.2555 0.0027; 0.7353 0.2546 0.4988; 0.4835 0.9900 0.0008; 0.4908 0.9900 0.4952; 0.5173 0.7574 0.7511; 0.5184 0.7557 0.2516; 0.4859 0.4884 0.0035; 0.4857 0.4911 0.4997; 0.5188 0.2582 0.7508; 0.5175 0.2538 0.2533; 0.2747 0.0002 0.7386; 0.2645 0.9840 0.2471; 0.2372 0.7494 0.0070; 0.2336 0.7597 0.5036; 0.2651 0.4920 0.7527; 0.2651 0.4866 0.2540; 0.2333 0.2562 0.0020; 0.2325 0.2606 0.5004", "O": "0.8727 0.8383 0.8712; 0.8804 0.8519 0.6227; 0.8730 0.8536 0.3790; 0.8666 0.8295 0.1342; 0.9364 0.5706 0.8115; 0.8161 0.5864 0.5689; 0.9352 0.5841 0.3119; 0.8114 0.5771 0.0601; 0.8691 0.3453 0.8771; 0.8833 0.3495 0.6240; 0.8700 0.3521 0.3756; 0.8804 0.3472 0.1266; 0.9430 0.0822 0.8300; 0.8190 0.0884 0.5776; 0.9341 0.0854 0.3210; 0.8235 0.0839 0.0631; 0.6168 0.8904 0.8749; 0.6353 0.8958 0.6262; 0.6222 0.8911 0.3725; 0.6290 0.8971 0.1239; 0.6842 0.6566 0.8140; 0.5638 0.6603 0.5688; 0.6853 0.6570 0.3213; 0.5656 0.6575 0.0691; 0.6176 0.3929 0.8749; 0.6335 0.3929 0.6242; 0.6189 0.3919 0.3746; 0.6310 0.3920 0.1266; 0.6873 0.1586 0.8192; 0.5641 0.1614 0.5643; 0.6872 0.1563 0.3171; 0.5645 0.1589 0.0665; 0.3529 0.8619 0.8751; 0.3855 0.8537 0.6224; 0.3701 0.8495 0.3755; 0.3856 0.8477 0.1232; 0.4275 0.5920 0.8230; 0.3151 0.5885 0.5706; 0.4348 0.5834 0.3166; 0.3162 0.5828 0.0731; 0.3695 0.3538 0.8767; 0.3808 0.3544 0.6279; 0.3704 0.3510 0.3785; 0.3822 0.3492 0.1270; 0.4395 0.0861 0.8126; 0.3198 0.0876 0.5605; 0.4364 0.0807 0.3114; 0.3154 0.0854 0.0674; 0.1292 0.8929 0.6489; 0.1206 0.8953 0.3807; 0.1399 0.8836 0.1225; 0.1778 0.6750 0.8217; 0.0627 0.6607 0.5634; 0.1858 0.6584 0.3224; 0.0646 0.6541 0.0661; 0.1201 0.3944 0.8742; 0.1321 0.3965 0.6256; 0.1180 0.3901 0.3749; 0.1327 0.3926 0.1268; 0.1883 0.1595 0.8184; 0.0687 0.1574 0.5712; 0.1871 0.1586 0.3164; 0.0606 0.1621 0.0608"}}, "notes_on_the_results": {"doubts": ["In every method the tetragonal cell has distorted with the cell's own period, and only 37% of the Hf and Zr that could have eight bonds keep them. That can halve its permittivity.", "In every method the monoclinic cell lies 30 to 32% of the way from the pure phase to the tetragonal phase, so its permittivity can be far from an undistorted one's."]}, "run_times": ["one phase's search with PET-MAD, and its r²SCAN+rVV10 relaxations in our DFT code, 6 runs (95 atoms): 667 to 2,602 s each on 4 vCPUs (AMD EPYC).", "one phase's r²SCAN+rVV10 relaxations in our DFT code as a clamped film, with starts and steps from PET-MAD, 3 runs (95 atoms): 149 to 1,655 s each on 8 vCPUs (AMD EPYC, Intel Xeon).", "r²SCAN+rVV10 relaxations and responses to fields and strains, for 3 phases, in our DFT code (95 atoms): 11,393 s on 16 vCPUs (Intel Xeon).", "the phases relaxed again in r²SCAN, in our DFT code, with steps from PET-MAD (95 atoms): 296 s on 8 vCPUs (AMD EPYC).", "r²SCAN relaxations and responses to fields and strains, for 3 phases, in our DFT code (95 atoms): 6,418 s on 16 vCPUs (Intel Xeon).", "the phases relaxed again in PBEsol, in our DFT code, with steps from PET-MAD (95 atoms): 275 s on 8 vCPUs (Intel Xeon).", "PBEsol relaxations and responses to fields and strains, for 3 phases, in our DFT code (95 atoms): 2,804 s on 16 vCPUs (Intel Xeon).", "the phases relaxed again in LDA, in our DFT code, with steps from PET-MAD (95 atoms): 231 s on 8 vCPUs (AMD EPYC).", "LDA relaxations and responses to fields and strains, for 3 phases, in our DFT code (95 atoms): 1,376 s on 16 vCPUs (AMD EPYC).", "HSE06 single points in our DFT code, with a search for lower electronic states (95 atoms): 41 s on one H100."]}